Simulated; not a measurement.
{"formula": "NH4La(SO4)2", "space_group": "P2_1/m", "property": "Bader charges", "method": {"name": "r²SCAN, with Bader's analysis of the density", "program": "our DFT code", "known_error": "In our tests on over 100 crystals, our DFT code's and VASP's mean charges of an element differed by 0.01 e in the median, and by about 0.3 e at most, in perchlorates, where our DFT code's match a calculation with all the electrons."}, "notes": ["A Bader charge is not an oxidation state: in a salt it's usually smaller, and in an alloy it also counts how the atoms share the space.", "Our own script averages the atoms' charges, and gives any maximum of the density on a bond between two like atoms of a non-metal or metalloid to those atoms.", "The remaining notes are on the crystal's structure and ground state.", "The gap in r²SCAN is typically 20 to 30% too narrow, by our tests."], "structure": {"cell": {"a": 7.118, "b": 5.442, "c": 9.283, "beta": 98.46}, "sites": [["N", "2e", 0.1899, 0.25, 0.2043], ["H", "2e", 0.182, 0.25, 0.3134], ["H", "2e", 0.3306, 0.25, 0.1886], ["H", "4f", 0.1221, 0.0982, 0.1571], ["La", "2e", 0.2992, 0.25, 0.726], ["S", "2e", 0.6943, 0.25, 0.0702], ["S", "2e", 0.7768, 0.25, 0.5675], ["O", "2e", 0.566, 0.25, 0.9316], ["O", "2e", 0.5866, 0.25, 0.1972], ["O", "2e", 0.5962, 0.25, 0.6276], ["O", "2e", 0.9364, 0.25, 0.6894], ["O", "4f", 0.1852, 0.5268, 0.9178], ["O", "4f", 0.2127, 0.5267, 0.521]], "relaxed_in": "r²SCAN", "starting_structure": "a calculated one from the Materials Project"}, "values": {"mean_charges_e": {"N": -1.14, "H": 0.51, "La": 2.37, "S": 4.1, "O": -1.43}, "mean_basin_volumes_Å3": {"N": 14.6, "H": 2.8, "La": 17.9, "S": 3.4, "O": 15.8}}, "ground_state": {"method": "r²SCAN", "program": "our DFT code", "energy_above_hull_meV_per_atom": 0, "magnetic_order": "none"}, "run_times": {"this_property": ["Our DFT code, r²SCAN single point with Bader charges (32 atoms, 120 k-points): 16 s on 16 vCPUs (AMD EPYC)."]}}